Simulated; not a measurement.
{"formula": "Pd8Ga2P", "space_group": "P4/mmm", "property": "Bader charges", "method": {"name": "r²SCAN, with Bader's analysis of the density", "program": "our DFT code", "known_error": "In our tests on over 100 crystals, our DFT code's and VASP's mean charges of an element differed by 0.01 e in the median, and by about 0.3 e at most, in perchlorates, where our DFT code's match a calculation with all the electrons."}, "notes": ["Sites are numbered by element in the order of the structure's list, and are given only where an element's atoms differ by 0.05 e or more.", "A Bader charge is not an oxidation state: in a salt it's usually smaller, and in an alloy it also counts how the atoms share the space.", "Our own script averages the atoms' charges, and gives any maximum of the density on a bond between two like atoms of a non-metal or metalloid to those atoms.", "Electrons between the atoms, as in an electride, count as an atom's unless the density has a maximum there."], "structure": {"cell": {"a": 3.89, "c": 10.703}, "sites": [["Pd", "2e", 0, 0.5, 0.5], ["Pd", "2g", 0, 0, 0.3175], ["Pd", "4i", 0, 0.5, 0.1324], ["Ga", "2h", 0.5, 0.5, 0.3191], ["P", "1a", 0, 0, 0]], "relaxed_in": "r²SCAN", "starting_structure": "a calculated one, made by putting other elements into a structure from the Materials Project or the Crystallography Open Database and relaxing it with the learned potential PET-OMat"}, "values": {"mean_charges_e": {"Pd": -0.18, "Ga": 0.69, "P": 0.06}, "charges_of_unlike_sites_e": {"Pd1": -0.25, "Pd2": -0.26, "Pd3": -0.11}, "mean_basin_volumes_Å3": {"Pd": 15.7, "Ga": 12.1, "P": 12.2}}, "ground_state": {"method": "r²SCAN", "program": "our DFT code", "energy_above_hull_meV_per_atom": 20, "magnetic_order": "none"}, "run_times": {"this_property": ["Our DFT code, r²SCAN single point with Bader charges (11 atoms, 588 k-points): 36 s on 4 vCPUs (AMD EPYC)."]}}